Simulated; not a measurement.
{"formula": "Zn2GaPN4", "space_group": "I-4", "property": "band gap under pressure", "method": {"name": "r²SCAN, from cells of slightly less and more volume with the shape and atoms relaxed, at 0 K", "program": "dft", "known_error": "In our tests of r²SCAN on nine mostly stiff crystals without moments, the gap's dE/d ln V was on average 1.0 eV from the measured one and its dE/dP 7 meV per GPa, though a soft crystal's error per GPa can be many times that."}, "notes": ["The remaining notes are on the crystal's structure and ground state.", "The gap in r²SCAN is typically 20 to 30% too narrow, by our tests."], "caution": "The crystal's structure or ground state is in some doubt; see the notes after the results.", "values": {"gap_slope_with_pressure_meV_per_GPa": 36.4, "gap_slope_with_log_volume_eV": -7.29, "least_direct_gap_slope_with_log_volume_eV": -6.91, "hydrostatic_bulk_modulus_GPa": 200}, "structure": {"cell": {"a": 4.471, "c": 8.479}, "sites": [["Zn", "2a", 0, 0, 0], ["Zn", "2c", 0, 0.5, 0.25], ["Ga", "2b", 0, 0, 0.5], ["P", "2d", 0, 0.5, 0.75], ["N", "8g", 0.2047, 0.2784, 0.6363]], "relaxed_in": "r²SCAN", "starting_structure": "a calculated one from the Alexandria database"}, "ground_state": {"method": "r²SCAN", "program": "dft", "energy_above_hull_meV_per_atom": 12, "band_gap_eV": 2.87, "magnetic_order": "none"}, "notes_on_the_results": {"notes": ["With 2% less and more volume (steps of 0.02 in ln V), and the shape and atoms relaxed, the pressure changes by +4.18 and −3.83 GPa, which is a bulk modulus of 200 GPa. Each 1% of volume changes a by 0.34% and c by 0.32%.", "The r²SCAN gap changes by +146 meV when squeezed and by −146 meV when stretched, so dE/d ln V is −7.29 eV and dE/dP is 36.4 meV per GPa.", "The least direct gap changes by +138 meV when squeezed and by −138 meV when stretched, so its dE/d ln V is −6.91 eV and its dE/dP is 34.5 meV per GPa.", "The remaining notes are on the crystal's structure and ground state.", "The crystal lies 12 meV per atom above another structure of this formula, one from our own calculations in space group Pc."]}, "run_times": {"this_property": ["r²SCAN relaxation in a fixed cell, 5 runs (8 atoms, 432 k-points): from 4 s (1 step) to 20 s (3 steps) on 16 vCPUs (AMD EPYC), summing to 48 s.", "r²SCAN single point with band energies, 3 runs (8 atoms, 5×5×5 k-mesh): from 4 s (bands at 50 k-points) to 5 s (bands at 64 k-points) on 4 vCPUs (AMD EPYC), summing to 13 s.", "Together these used 14 vCPU-minutes."]}}